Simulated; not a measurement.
{"formula": "La2O3", "space_group": "P-3m1", "property": "point defect", "of": {"defect": "Ir on La's site"}, "method": {"name": "r²SCAN supercell at one k-point, searched from several starting structures in PBEsol, relaxed in VASP, given its energies by single points in our DFT code, corrected for its size, and set against HSE06's band edges, with VASP's changes of energy in a larger supercell of 120 atoms", "program": "VASP 6.6.1 for the supercells' structures, with our DFT code for their energies, our DFT code for the band edges and the permittivity, and pydefect 0.10.1 for the correction", "known_error": "Twenty-nine levels of Ti to Cu, nearly all in tetrahedral semiconductors, were 0.2 eV from measured ones on average, but both in gaps of over 3.5 eV were 0.8 too high; formation energies were 0.5 eV off for Schottky and Frenkel pairs, nearly all in halides, and a like calculation of neutral oxygen vacancies was 0.8 eV off; those tests had no larger supercell and no 4d or 5d guest. All those tests but the oxygen vacancies' had VASP's energies for the supercells, and not our DFT code's. The cells weren't relaxed again in our DFT code, which would usually change the energies only slightly. A capture's relaxation and emission peak are more sensitive to that."}, "notes": ["Charges from +4 to −2 were calculated, in a supercell of 60 atoms whose images lie 10.0 Å apart. There, at one mean-value k-point, away from Γ, VASP relaxed 35 defect structures with PBEsol, and then, with r²SCAN, the best at each charge that the defect held. A relaxation stops, often at its first step in the second functional, once it is predicted to gain under 4 meV more in the first or 8 meV in the second, and that gain is counted. One that runs out of steps may have up to 50 meV left. The size correction (after Kumagai and Oba) uses a static permittivity of 26 to 27 by axis.", "Spin–orbit coupling is left out, though it is strong in the 5d shell of Ir, so any level or spin that involves that shell is less sure.", "The remaining notes are on the crystal's structure and ground state.", "The gap in r²SCAN is typically 20 to 30% too narrow, by our tests."], "caution": "Some of these results are doubtful; see the notes after them.", "values": {"host_band_gap_eV": 5.29, "stable_charges": null, "transition_levels": [{"charges": "+4/+3", "above_valence_band_eV": null, "below_conduction_band_eV": null}, {"charges": "+3/+2", "above_valence_band_eV": 1.58, "below_conduction_band_eV": 3.71}, {"charges": "+2/0", "above_valence_band_eV": 2.02, "below_conduction_band_eV": 3.27}, {"charges": "0/-1", "above_valence_band_eV": 2.75, "below_conduction_band_eV": 2.54}, {"charges": "-1/-2", "above_valence_band_eV": 3.14, "below_conduction_band_eV": 2.15}], "formation_energy_with_fermi_level_at_valence_band_top_eV": {"+4": null, "+3": null, "+2": null, "+1": 0.05, "0": null, "-1": 4.81, "-2": 7.96}, "formation_energy_with_fermi_level_in_mid_gap_eV": null, "growth_for_these_energies": {"favours_the_defect": "most", "chemical_potentials_from_elements_at_0_K_eV": {"Ir": 0.0, "La": -6.76}, "in_equilibrium_with": ["elemental Ir", "solid La₅Ir₂O₁₂ from Alexandria"]}, "unpaired_electrons": {"+4": 2, "+3": 3, "+2": 2, "0": 2, "-1": 1, "-2": 0}, "capture_of_a_carrier": {"charge_before": -1, "captures": "hole", "zero_phonon_line_eV": 2.75, "relaxation_energy_eV": 0.9, "mean_phonon_energy_meV": 60, "huang_rhys_factor": null, "classical_barrier_to_nonradiative_capture_eV": null, "emission_peak_if_radiative_eV": 1.86, "emission_width_at_300_K_eV": 0.6}}, "structure": {"cell": {"a": 3.935, "c": 6.126}, "sites": [["La", "2d", "1/3", "2/3", 0.2461], ["O", "1a", 0, 0, 0], ["O", "2d", "1/3", "2/3", 0.6461]], "relaxed_in": "r²SCAN", "starting_structure": "a calculated one from the Materials Project"}, "ground_state": {"method": "r²SCAN", "program": "our DFT code", "energy_above_hull_meV_per_atom": 0, "magnetic_order": "none"}, "notes_on_the_results": {"notes": ["Aligned by the mean electrostatic potential, HSE06's valence-band top lies 0.69 eV below r²SCAN's, and its conduction-band bottom 0.36 eV above r²SCAN's, whose gap is 4.24 eV with the supercell's settings. Unless it is said below, a deep level stays put while those edges move, so its depth changes by that edge's shift.", "The formation energies and levels are from single points in our DFT code with r²SCAN, at the same k-point, on the structures that VASP relaxed: the perfect cell's and the defect's at charges of +4, +3, +2, +1, 0, −1 and −2. The elements' energies are our DFT code's too, as the chemical potentials are. The structures, the spins, the orbitals that decide which states count, the changes in the larger supercell and the relaxation that follows a capture are VASP's. So are r²SCAN's own gap and band edges above, and the energy by which the perfect crystal traps a carrier, which therefore compares only roughly with the energies here.", "With r²SCAN, VASP also relaxed the states that are stable or nearly so in a larger supercell, of 120 atoms whose images lie 13.6 Å apart, and corrected them likewise. That changed their energies by +0.02 eV at +3, −0.13 eV at +2, +0.03 eV at +1, +0.03 eV at 0, +0.03 eV at −1 and +0.07 eV at −2. The results include those changes, while the structures, the relaxation that follows a capture and the energy of any state that wasn't run there are the first cell's. Counting from the valence-band top, the first cell alone gave (+4/+3) at 0.55 eV; (+3/+2) at 1.74 eV; (+2/+1) at 1.86 eV; (+1/0) at 2.00 eV; (0/−1) at 2.76 eV; (−1/−2) at 3.10 eV. Not all of that is settled. A still larger cell might move (+3/+2) by up to as much again, either way.", "Not every state passed its checks in the larger supercell: at a charge of +4, not every run there finished and came to rest. So that cell gives no settled energy at a charge of +4. Any figure for that charge is only rough, and takes its change from the nearest states that passed, as +0.02 eV at +4. That leaves the list of stable charges and the level (+4/+3) unsettled.", "The structure changes from the first supercell to the larger, by about 0.3 Å at a charge of +3. So the energy at such a charge is that of the new form, while any structure that is described for it is the first cell's, which a larger crystal may not have.", "The level (+2/0) takes more than one electron at once, but there the charge +1 lies 0.01 eV higher, so near that a negative U isn't shown.", "At a charge of 0, with two unpaired electrons and 71% of the atoms' spin on one Ir, it has 4 O at 1.89 to 2.07 Å, where La had 7 O at 2.37 to 2.73 Å (of which 3 O are now 3.52 to 3.84 Å away), and lies 1.1 Å off the site. At a charge of −1, with one unpaired electron and 76% of the atoms' spin on one Ir, it has 4 O at 1.98 to 2.09 Å, where La had 7 O at 2.37 to 2.73 Å (of which 3 O are now 3.63 to 3.89 Å away), and lies 1.2 Å off the site. At a charge of +2, with two unpaired electrons and 67% of the atoms' spin on one Ir, it has 6 O at 2.01 to 2.07 Å, where La had 7 O at 2.37 to 2.73 Å (of which 1 O is now 3.82 Å away), and lies 0.3 Å off the site, and one O atom has moved 1.1 Å away from the defect's site. At a charge of −2, it has 4 O at 2.06 to 2.16 Å, where La had 7 O at 2.37 to 2.73 Å (of which 3 O are now 3.71 to 3.96 Å away), and lies 1.3 Å off the site. At a charge of +3, with three unpaired electrons and 60% of the atoms' spin on one Ir, it has 6 O at 1.96 to 2.00 Å, where La had 7 O at 2.37 to 2.73 Å (of which 1 O is now 3.81 Å away), and lies 0.3 Å off the site, and one O atom has moved 1.1 Å away from the defect's site.", "At a charge of −1 the defect can capture a hole from the valence-band top, which frees 2.75 eV. The atoms then move, by 2.3 amu^½ Å in mass-weighted distance, and give 0.90 eV to phonons, so the emission peaks at 1.86 eV. Of that relaxation, 0.35 eV is the correction for the cell's size, mostly for the ions' polarisation beyond it. The motion and its forces are only those within the cell. By the forces that set off that motion, the phonons' mean energy is 60 meV. That makes the band 0.55 eV wide at half its height in the cold, and 0.60 eV at 300 K. The classical barrier to capture and the Huang–Rhys factor are too sensitive to the small forces that were left on the initial structure to be given. Any error in HSE06's gap passes into these energies. Stiff modes rule the phonons' mean energy, so a Huang–Rhys factor made from it would be a lower bound. This isn't the light of a transition within Ir's own d or f shells, which wasn't calculated. The hole is taken from its band's edge, though by this method it first traps itself in this crystal, by 0.50 eV, which would lower the zero-phonon line by as much. In our tests in GaN, this method's emission peaks were 0.15 to 0.9 eV too low.", "Where Ir has a partly filled d or f shell, its levels are less sure, since r²SCAN misplaces such a shell. Much of the conduction-band bottom lies on La, whose 4f levels r²SCAN misplaces, so the defect's levels are less sure than usual.", "This method gives each carrier all of its band edge's move from r²SCAN to HSE06, or none of it, though a carrier may really take a part. Carriers that several atoms near the defect share, or that spread widely only in the larger supercell, are given none, which may leave the calculated state too low at a charge of +4, +3, +2 and +1. So the energy at a charge of +4 turns on that, and isn't settled. That leaves the same results unsettled.", "These numbers aren't settled, and are only for information. The charges that came out stable are +4, +3, +2, 0, −1 and −2. With the Fermi level at the valence-band top, the formation energy came out at −4.10 eV at a charge of +4. Counted from the valence-band top, the runs put the level (+4/+3) at 0.55 eV.", "O₂ is taken as no richer than at 1000 K and 1 bar, and all else is at 0 K. With the Fermi level less than 1.18 eV above the valence-band top, or less than 1.31 eV below the conduction-band bottom, its energy is below zero, so it would form until it had pushed the Fermi level back.", "By this method, the last hole at a charge of +4 is bound hardly more deeply, if at all, than one that traps itself in the perfect crystal, which gains 0.50 eV with its self-interaction avoided. So it may belong or pass to the host, and that charge may not be stable. Its structure at a charge of +4 isn't described here, and may differ by bonds that are broken or made. No charge more positive than +4 was calculated, though it may reach one, so a level may be missing, and the formation energy too high. Each charge's spin was chosen at a k-point that splits degenerate levels, and in PBEsol unless another came close there, so a higher one may be the true one. An electron that might trap itself beside it wasn't sought. Only the nearest neighbours are listed, so longer bonds may be left out. HSE06 often makes so wide a gap too narrow, by a few tenths of an eV or, in the widest, by over 2 eV, so levels may lie further from one edge or both than is given, and one just inside the true gap may be missed. The edges' error also passes into the formation energies of charged states, and of those with a shallow or localised carrier.", "This study doesn't settle the formation energy in mid-gap, the formation energy at a charge of +3, the formation energy at a charge of +2 or the formation energy at a charge of 0, so no value is given for them."]}, "run_times": {"this_property": ["Our DFT code, r²SCAN single point, 9 runs: from 5 s (5 atoms, 144 k-points) to 74 s (60 atoms, 1 k-point) on 4 vCPUs, summing to 5.7 min.", "Our DFT code, HSE06 single point with band energies (5 atoms, 75 k-points, bands at 7 k-points): 27 s on 16 vCPUs (AMD EPYC).", "Our DFT code, r²SCAN single point with band energies (5 atoms, 288 k-points, bands at 4 k-points): 5 s on 4 vCPUs (AMD EPYC).", "Our DFT code, r²SCAN DFPT Γ-point phonons, permittivity and Born charges with their ground state (5 atoms, 144 k-points, further k-points of its own for the field's response): 17 s on 4 vCPUs (AMD EPYC).", "pydefect, finite-size charge corrections, 43 runs: 1 to 3 s each on 4 vCPUs, summing to 1.8 min.", "Its runs, timed or not, include those on the perfect crystal, and any on an element, but not those behind its hull of competing phases."]}}